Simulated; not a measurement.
{"formula": "C10H10BCl3CuF4N2S2", "space_group": "P-1", "property": "magnetic ground state among collinear orders", "method": {"name": "r²SCAN+rVV10", "program": "dft", "known_error": "On insulators without a U in our tests, it told rightly whether a magnet has a net moment or is an antiferromagnet in 124 of 135, missed measured ordered moments by 0.4 μB on average, and gave an order to 9 of 22 that really have none. Its competing phases and elements may have used any of our builds. Put on one zero, their energies agreed within 0.13 meV per atom in nine of ten, but about one magnetic run in fifty ended in another state."}, "notes": ["The moments are spins alone, and a site's is that within a sphere whose radius is about 0.4 of its atom's shortest bond.", "A label such as Cl2 counts that element's sites, in the structure's order.", "r²SCAN binds monovalent Cu in halides too weakly against divalent Cu and the metal, by 0.3 to 0.5 eV for each Cu atom in our tests against measurement. So it makes the real CuCl, CuBr and CuI unstable, and halides with less Cu too stable.", "Without a U, the gap in r²SCAN+rVV10 of a compound with moments on an open d shell can be several times too narrow."], "caution": "Some of these results are doubtful; see the notes after them.", "values": {"magnetic_order": "antiferromagnetic", "kind_of_order_is_decided_in_this_method": true, "net_moment_μB_per_formula_unit": 0.0, "site_moments_μB": {"Cu": [0.57, -0.57], "Cl2": [0.09, -0.09], "Cl3": [0.08, -0.08]}, "list_of_orders": [{"order": "spins opposed in none of the Cu–Cu pairs at 3.36 Å, all at 3.42 Å, all at 8.11 Å and all at 13.79 Å", "energy_meV_per_magnetic_atom": -3.6}, {"order": "spins opposed in none of the Cu–Cu pairs at 3.36 Å, all at 3.42 Å, all at 8.11 Å and none at 13.79 Å", "energy_meV_per_magnetic_atom": -3.6}, {"order": "spins opposed in all of the Cu–Cu pairs at 3.36 Å, all at 3.42 Å, all at 8.11 Å and none at 13.79 Å", "energy_meV_per_magnetic_atom": -3.5}, {"order": "the ground state's order (spins opposed in all of the Cu–Cu pairs at 3.36 Å, all at 3.42 Å, all at 8.11 Å and all at 13.79 Å)", "energy_meV_per_magnetic_atom": -3.5}, {"order": "parallel spins", "energy_meV_per_magnetic_atom": 0}]}, "structure": {"cell": {"a": 5.889, "b": 9.765, "c": 14.108, "alpha": 94.8, "beta": 94.57, "gamma": 99.43}, "sites": [["N", "2i", 0.128, 0.1839, 0.1154], ["N", "2i", 0.1977, 0.6633, 0.4328], ["H", "2i", 0.0161, 0.0546, 0.6205], ["H", "2i", 0.0293, 0.3697, 0.1606], ["H", "2i", 0.0643, 0.4544, 0.3944], ["H", "2i", 0.0816, 0.1399, 0.8424], ["H", "2i", 0.2237, -0.0048, 0.0732], ["H", "2i", 0.2841, 0.4923, 0.6997], ["H", "2i", 0.2593, 0.2359, 0.0814], ["H", "2i", 0.2917, 0.7496, 0.7518], ["H", "2i", 0.3173, 0.8735, 0.4698], ["H", "2i", 0.3405, 0.6392, 0.4702], ["Cu", "2i", 0.2754, 0.5848, 0.988], ["B", "2i", 0.2897, 0.2379, 0.4088], ["C", "2i", 0.0053, 0.1641, 0.6204], ["C", "2i", 0.0081, 0.7423, 0.8374], ["C", "2i", 0.0358, 0.56, 0.3876], ["C", "2i", 0.0635, 0.0275, 0.839], ["C", "2i", 0.1041, 0.045, 0.113], ["C", "2i", 0.154, 0.409, 0.6635], ["C", "2i", 0.176, 0.2686, 0.6687], ["C", "2i", 0.1801, 0.8088, 0.7891], ["C", "2i", 0.1799, 0.7984, 0.4303], ["C", "2i", 0.2062, 0.9536, 0.7884], ["S", "2i", 0.4148, 0.2385, 0.7414], ["S", "2i", 0.4145, 0.0299, 0.7171], ["Cl", "2i", 0.0204, 0.383, 0.9216], ["Cl", "2i", 0.4514, 0.8081, 0.0205], ["Cl", "2i", 0.4825, 0.4618, 0.1222], ["F", "2i", 0.0507, 0.2344, 0.4007], ["F", "2i", 0.3432, 0.1265, 0.4575], ["F", "2i", 0.3724, 0.2343, 0.3192], ["F", "2i", 0.3968, 0.3654, 0.4629]], "relaxed_in": "r²SCAN+rVV10", "starting_structure": "a measured one from the Crystallography Open Database"}, "ground_state": {"method": "r²SCAN+rVV10", "program": "dft", "energy_above_hull_meV_per_atom": 172}, "notes_on_the_results": {"notes": ["By their coarse meshes of k-points, the list's energies can be several meV off.", "Spins are opposed in all of the Cu–Cu pairs at 3.35 Å and in all at 3.45 Å. The spins form alternating (100) layers, 2.6 to 3.2 Å apart.", "This is the lowest state found from 17 collinear starts. The list's distances and energies, per Cu, are from rougher runs with fewer k-points, on the structure relaxed from parallel spins. With the two compared states relaxed and with the full k-points, this state lies 4.3 meV per Cu below parallel spins. The order that is lowest in the list has no final run to set against this one, so the pattern of the opposed spins is in doubt. The list leaves out further states, from −2.5 up."]}}